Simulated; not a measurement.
{"formula": "C3H6Br2Cu2N6", "space_group": "P2_1/m", "property": "effective masses", "method": {"name": "r²SCAN+rVV10 without spin–orbit coupling or phonons, as the bare bands' conductivity masses, averaged over each edge's carriers at 300 K", "program": "The DFT code and BoltzTraP2 26.3.1", "known_error": "We have no test on bands as narrow as its holes', whose masses depend strongly on the functional, and whose real carriers often hop as small polarons, while in our tests the electrons' masses of 12 semiconductors were 8% off HSE06's."}, "notes": ["The layers lie in the ab plane.", "A carrier's mass is the harmonic mean over directions.", "The distance to the next band is the least at one k-point, among the states within 0.1 eV of the edge.", "A density-of-states mass gives the effective density of states at 300 K, and can lie under the conductivity mass where a band isn't parabolic.", "Values are capped at 50 mₑ. A heavier mass is only rough, and the interpolation's noise can make it far too light.", "The remaining notes are on the crystal's structure and ground state.", "r²SCAN binds monovalent Cu in halides too weakly against divalent Cu and the metal, by 0.3 to 0.5 eV for each Cu atom in our tests against measurement. So it makes the real CuCl, CuBr and CuI unstable, and halides with less Cu too stable.", "r²SCAN+rVV10 puts Cu's and Ag's filled d levels too high, so such a compound's gap is typically 0.6 to 1.1 eV too narrow, and can close."], "structure": {"cell": {"a": 3.742, "b": 16.17, "c": 7.446, "beta": 99.51}, "sites": [["Cu", "4f", 0.1691, 0.0692, 0.0273], ["C", "2e", 0.1841, 0.25, 0.0767], ["C", "4f", 0.0186, 0.1803, 0.3173], ["N", "2e", 0.2871, 0.25, 0.9137], ["N", "2e", 0.96, 0.25, 0.4031], ["N", "4f", 0.0386, 0.6094, 0.6006], ["N", "4f", 0.1321, 0.1761, 0.1532], ["H", "4f", 0.0354, 0.5553, 0.6679], ["H", "4f", 0.1546, 0.6114, 0.4875], ["H", "4f", 0.3473, 0.196, 0.8571], ["Br", "4f", 0.398, 0.5559, 0.2039]], "relaxed_in": "r²SCAN+rVV10", "starting_structure": "a measured one from the Crystallography Open Database"}, "values": {"electron_mass_mₑ": 0.62, "electron_masses_by_direction_mₑ": {"at 8° from the normal to the bc plane": 0.53, "at 8° from c": 0.62, "along b": 0.74}, "electron_mass_within_layers_mₑ": 0.62, "electron_density_of_states_mass_mₑ": 0.6, "effective_density_of_conduction_states_at_300_K_per_cm3": 1.2e+19, "conduction_bottom_at": "Γ", "distance_to_the_next_conduction_band_eV": 0.19, "hole_mass_mₑ": 11, "hole_masses_by_direction_mₑ": {"along b": 6.3, "along a": 9.8, "normal to the ab plane": "over 50"}, "hole_mass_within_layers_mₑ": 7.6, "hole_density_of_states_mass_mₑ": 7.7, "effective_density_of_valence_states_at_300_K_per_cm3": 5.4e+20, "valence_top_at": "Γ", "distance_to_the_next_valence_band_eV": 0.0}, "ground_state": {"method": "r²SCAN+rVV10", "program": "dft", "energy_above_hull_meV_per_atom": 50, "magnetic_order": "none"}, "notes_on_the_results": {"notes": ["Holes, whose edge lies at Γ: 6.28 mₑ along b, 9.76 along a and 71 normal to the ab plane, with a harmonic mean of 10.9. Within the layers the mass runs from 6.28 mₑ along b to 9.76 along a, with a harmonic mean of 7.64. Their density-of-states mass, with all bands and valleys, is 7.74 mₑ. At the edge's own wavevector, the next band lies 0.08 eV lower. Among the states within 0.1 eV of the edge, that vertical distance falls to zero.", "The remaining notes are on the crystal's structure and ground state.", "Its volume ends 5% smaller than in the measured structure from which it began. The calculation leaves out thermal and zero-point expansion."]}, "run_times": {"this_property": ["r²SCAN+rVV10 single point with band energies, 6 runs (38 atoms, 24 k-points): from 16 s (bands at 51 k-points) to 34 s (bands at 320 k-points) on 16 vCPUs (AMD EPYC), summing to 2.4 min.", "BoltzTraP2, band interpolation and Boltzmann transport (38 atoms, 11 bands, 440 irreducible k-points): 16 s on 4 vCPUs (Intel Xeon).", "Together these used 40 vCPU-minutes."]}}